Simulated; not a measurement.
{"formula": "Sr2PtBi2", "space_group": "C2/m", "property": "relaxed structure and formation energy", "method": {"name": "r²SCAN+rVV10", "program": "dft", "known_error": "On compounds with a large volume per atom in our tests, it missed measured formation enthalpies by 0.06 eV per atom and volumes by 1.7% on average. Its competing phases and elements may have used any of our builds. Put on one zero, their energies agreed within 0.13 meV per atom in nine of ten, but about one magnetic run in fifty ended in another state."}, "notes": ["A learned potential took the relaxation's first steps, and DFT finished it. No distortion of lower symmetry was looked for, except any that an order of spins or orbitals brings, so the crystal may be unstable against one.", "The values with spin–orbit coupling rest on a further run, with no atom moved and the spins started along c. All the others leave it out. In our tests on four compounds of Pb, formation energies lay 0.12 eV per atom below measured enthalpies on average without the coupling, and 0.03 below with it.", "The hull is built from a list of measured and predicted phases of these elements, in the same method. Most of those were relaxed by a learned potential and then loosely by DFT, which in a few left the potential's cell as it was.", "In our tests the cohesive energies of 22 transition metals missed by 0.4 eV per atom on average, and a compound carries its elements' errors in proportion.", "Without spin–orbit coupling, which lowers free atoms of Tl, Pb, Bi and Po, the cohesive energy is too high.", "The states at the Fermi level are averaged over about 0.1 eV.", "A label such as Sr1 counts that element's sites, in the structure's order.", "The formation energy is relative to fcc Sr (ferromagnetic in r²SCAN+rVV10, unlike the real metal; the moments lower that metal by about 8 meV per Sr atom), fcc Pt and rhombohedral Bi.", "Our list of phases has no other structure of this formula, so none was compared."], "caution": "Some of these results are doubtful; see the notes after them.", "values": {"formation_energy_eV_per_atom": -0.878, "energy_above_hull_meV_per_atom": 51, "cohesive_energy_eV_per_atom": 3.9, "band_gap_eV": 0.0, "states_at_fermi_level_per_eV_per_atom": 0.37, "unenhanced_sommerfeld_coefficient_mJ_per_K2_per_mol_of_atoms": 0.86, "density_g_per_cm3": 8.72, "volume_Å3_per_atom": 30.03, "magnetic_order": "ferromagnetic", "kind_of_order_is_decided_in_this_method": false, "net_moment_μB_per_formula_unit": 0.28, "formation_energy_with_spin_orbit_eV_per_atom": -0.844, "band_gap_with_spin_orbit_eV": 0.0, "states_at_fermi_level_with_spin_orbit_per_eV_per_atom": 0.39, "dimensions_of_bonding": 3, "is_polar": false, "nearest_neighbours_Å": {"Pt–Bi": 2.77, "Sr–Pt": 3.31}, "neighbours": {"Sr1": "4 Pt (1 at 3.31, 2 at 3.52 and 1 at 3.71 Å), 7 Bi at 3.37 to 3.73 Å and 4 Sr (1 at 4.02, 1 at 4.03 and 2 at 4.16 Å)", "Sr2": "2 Pt at 3.41 Å, 6 Bi (3 at 3.43, 1 at 3.48 and 2 at 3.61 Å) and 4 Sr (1 at 3.90, 1 at 4.03 and 2 at 4.16 Å)", "Pt": "4 Bi (2 at 2.77, 1 at 2.82 and 1 at 2.98 Å) and 6 Sr at 3.31 to 3.71 Å", "Bi1": "3 Pt (2 at 2.77 and 1 at 2.98 Å), 1 Bi at 3.36 Å and 6 Sr at 3.37 to 3.73 Å", "Bi2": "1 Pt at 2.82 Å, 1 Bi at 3.37 Å and 7 Sr (2 at 3.39, 3 at 3.43 and 2 at 3.61 Å)"}, "lowest_mixture_of_other_formulas": [{"formula": "SrPtBi", "space_group": "Pnma", "share_of_atoms": 0.6, "formation_energy_eV_per_atom": -0.868, "structure_is_from": "Alexandria"}, {"formula": "Sr11Bi10", "space_group": "I4/mmm", "share_of_atoms": 0.323, "formation_energy_eV_per_atom": -1.06, "structure_is_from": "the Materials Project"}, {"formula": "Sr2Bi3", "space_group": "Pnna", "share_of_atoms": 0.077, "formation_energy_eV_per_atom": -0.855, "structure_is_from": "the Materials Project"}], "energy_above_that_mixture_meV_per_atom": 51}, "structure": {"cell": {"a": 11.762, "b": 4.796, "c": 12.106, "beta": 118.44}, "sites": [["Sr", "4i", 0.0029, 0, 0.3353], ["Sr", "4i", 0.183, 0, 0.1237], ["Pt", "4i", 0.2765, 0, 0.6605], ["Bi", "4i", 0.3402, 0, 0.4502], ["Bi", "4i", 0.4764, 0, 0.1267]], "relaxed_in": "r²SCAN+rVV10", "before_relaxation": {"source": "a calculated one from the Alexandria database", "space_group": "C2/m", "cell": {"a": 11.914, "b": 4.849, "c": 12.259, "beta": 118.1}, "sites": [["Sr", "4i", 0.0028, 0, 0.3349], ["Sr", "4i", 0.1843, 0, 0.1249], ["Pt", "4i", 0.2766, 0, 0.6629], ["Bi", "4i", 0.3395, 0, 0.4505], ["Bi", "4i", 0.4782, 0, 0.1265]]}}, "notes_on_the_results": {"notes": ["The magnetic order is undecided, since a rougher run with opposed spins, which are slight within the atomic spheres, ended near or below parallel spins and wasn't followed up. DFT often gives a metal weak moments that the real one lacks, so this one's may not be real."]}, "run_times": {"relaxation_and_ground_state": ["The learned potential PET-MAD, first guess at the structure, which DFT may not use (10 atoms): 12 s on 4 vCPUs (AMD EPYC).", "r²SCAN+rVV10 single point, 2 runs (10 atoms): 22 s (120 k-points, light settings) and 33 s (40 k-points, spin-polarised) on 4 vCPUs (AMD EPYC).", "r²SCAN+rVV10 single point, 11 runs: from 7 s (10 atoms, 120 k-points, spin-polarised, light settings) to 50 s (20 atoms, 64 k-points, spin-polarised, light settings) on 16 vCPUs (AMD EPYC), summing to 3.8 min.", "r²SCAN+rVV10 relaxation, 3 runs (10 atoms): from 18 s (128 k-points, 7 steps) to 37 s (128 k-points, spin-polarised, 7 steps) on 16 vCPUs (AMD EPYC), summing to 86 s.", "r²SCAN+rVV10 single point with band energies (10 atoms, 405 k-points, bands at 241 k-points, spin-polarised): 61 s on 16 vCPUs (AMD EPYC).", "r²SCAN+rVV10 single point with density of states (10 atoms, 64 k-points, 512-point k-mesh for the density of states, spin-polarised): 25 s on 16 vCPUs (AMD EPYC).", "r²SCAN+rVV10+SOC single point with density of states (10 atoms, 64 k-points, 512-point k-mesh for the density of states): 72 s on 16 vCPUs (AMD EPYC).", "Together these used 2.2 vCPU-hours."]}}